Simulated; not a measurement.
{"fragment": "CH3CH2CH", "formula": "C3H6", "face": "IrSi(011)", "about": "Part of a network of reactions for the thermal atomic layer deposition of IrSi on itself. The slab was cut from the crystal at rev-vdW-DF2's lattice (a = 5.556, b = 3.295, c = 6.265 Å), and is 7.4 Å thick, with its lowest 50% of atoms held and Si outermost. In rev-vdW-DF2 it had the lowest surface energy, by only 1 to 3%, of 38 endings of 9 low-index faces that aren't polar, each in its smallest cell, at chemical potentials midway between those of the film's equilibria with its two neighbouring solids. In rev-vdW-DF2's tests of this slab with Cl, CO and an adatom, a finer k-mesh than the energies' moved an energy of adsorption by up to 0.03 eV (1.6%), and more held layers by 0.07 eV (4.1%), where the percentages are of those energies' mean size.", "method": "Plane-wave PAW DFT. rev-vdW-DF2 made the structures and vibrations, from starts that learned potentials proposed, and r²SCAN+rVV10, optB88-vdW and RPBE are single points on those structures. optB88-vdW is close kin to rev-vdW-DF2, so their agreement shows little, and RPBE has no dispersion, so it binds large fragments too weakly. A star marks what is adsorbed. Each fragment is alone in its cell on a clean face, where a film that grows is crowded and rough. Energies are electronic, with no zero-point energy unless they say so. The slab is Ir48Si48, with its lowest 48 atoms held, in a cell of 1.57 nm² by 25 Å, with a dipole correction. Its k-mesh is 2×2 shifted for structures and 2×2 shifted for energies, which are extrapolated from a Gaussian smearing of 0.2 eV. Each energy had a search for lower electronic states. rev-vdW-DF2's also tested for a magnet, and the other methods have spin only where it found one. Free molecules and solids were relaxed in rev-vdW-DF2 too, in cells and meshes of their own, and each method has one cutoff for them and the slab. Atoms count as bonded within 1.22 times the sum of their covalent radii plus 0.1 Å, and hollows of different stacking aren't told apart. Wavenumbers are with the slab held still, so by the reduced mass the stretch of a bond to one of its atoms is too low, by up to about half where that atom is much the lighter.", "search": "The learned potential PET-MAD relaxed 112 starts, which were made by docking it at random sites. It then tried 64 changes to the lowest. Another learned potential relaxed 144 more starts. DFT relaxed 4 of the proposed structures.", "known_errors": ["Against 9 binding energies of H, O and small molecules on Ru, Rh and Ir, derived from measurements, the mean absolute error was 0.33 eV (29% of the mean size) in rev-vdW-DF2, 0.49 (43%) in r²SCAN+rVV10, 0.33 (29%) in optB88-vdW and 0.29 (25%) in RPBE. In rev-vdW-DF2, all of them were too strong. RPBE's error is mostly that of NH₃ and two alkanes, which it binds too weakly or not at all. In rev-vdW-DF2, 7 differences between them of over 0.2 eV (0.61 on average) were 25% off, and 100% had the right sign. So rev-vdW-DF2 missed our pass mark (0.2 eV and 25%, with differences under 50% off and 85% right in sign). Trends between faces are barely tested. No measured case had a halogen, a precursor or a large ligand, or was on Mo or a compound.", "A random 75 early fragments were searched again, about three times as hard and from another seed. In rev-vdW-DF2 that found a state over 0.1 eV lower (3% of a mean formation energy) in 6 of them, by at most 0.8 eV. The larger ones among them had had about 50 to 65 starts on PET-MAD, where later ones have 112."], "first_starts_that_became_something_else_on_PET-MAD": {"CH3CHCH2*": 1}, "formation_energy_eV": {"reaction": "3 CH4(g) → CH3CH2CH* + 3 H2(g)", "rev-vdW-DF2": 1.77, "r²SCAN+rVV10": 1.81, "optB88-vdW": 1.84, "RPBE": 2.81, "range": "1.04 eV, 51% of their mean size (0.07 eV without RPBE)", "signs": "agree"}, "in_rev-vdW-DF2": {"bonded": "C to 1 Ir and 1 Si", "bonds_to_the_slab_Å": {"C1–Si(s)": [1.85], "C1–Ir(s)": [2.21]}, "own_bonds_Å": {"C1–H2": 1.1, "C1–C3": 1.51, "C3–H4": 1.11, "C3–H5": 1.11, "C3–C6": 1.53, "C6–H7": 1.1, "C6–H8": 1.1, "C6–H9": 1.1}, "bader_charge_e": -0.73, "bader_charges_e": {"C1": -0.82, "H2": 0.03, "C3": 0.06, "H4": -0.02, "H5": 0.01, "C6": 0.02, "H7": -0.01, "H8": -0.0, "H9": -0.01}, "work_function_eV": {"clean": 4.95, "with_it": 4.76}, "d_band_centre_of_the_bonded_atoms_when_clean_eV": -2.14, "largest_move_of_a_slab_atom_Å": 0.17, "wavenumbers_cm-1": "66 93 161 228 254 294 430 621 756 862 908 1001 1038 1078 1204 1246 1298 1357 1405 1439 1446 2871 2900 2930 2958 2992 3006", "poses_and_their_eV_above_it_on_the_structures_mesh": [["C to 1 Ir and 1 Si", 0.0], ["C to 1 Ir and 1 Si", 0.03], ["C to 1 Ir and 1 Si", 0.08]], "structure_Å": "C1 0.00 0.00 1.24; H2 -0.54 0.95 1.39; C3 -0.12 -0.89 2.46; H4 0.47 -1.82 2.32; H5 0.36 -0.36 3.30; C6 -1.56 -1.23 2.84; H7 -2.15 -0.32 2.99; H8 -2.06 -1.82 2.05; H9 -1.59 -1.82 3.77; Ir(s) -0.67 -0.91 -0.65; Si(s) 1.46 0.26 0.14"}, "run_times": ["a search for a fragment's poses with the learned potential PET-MAD (105 atoms): 436 s on 16 vCPUs (AMD EPYC).", "relaxations with a learned potential, and not DFT (105 atoms): 19 s on one shared H100.", "rev-vdW-DF2 relaxation of a slab, 5 runs (96 to 105 atoms): 55 to 388 s each on 16 vCPUs (AMD EPYC, Intel Xeon).", "rev-vdW-DF2 single point on a slab, with a search for lower electronic states, 3 runs (96 to 105 atoms): 29 to 278 s each on 16 vCPUs (AMD EPYC).", "r²SCAN+rVV10 single point on a slab, with a search for lower electronic states, 2 runs (96 to 105 atoms): 116 to 514 s each on 16 vCPUs (AMD EPYC, Intel Xeon).", "optB88-vdW single point on a slab, with a search for lower electronic states, 2 runs (96 to 105 atoms): 31 to 98 s each on 16 vCPUs (AMD EPYC, Intel Xeon).", "RPBE single point on a slab, with a search for lower electronic states, 2 runs (96 to 105 atoms): 21 to 43 s each on 16 vCPUs (AMD EPYC, Intel Xeon).", "rev-vdW-DF2 force constants of an adsorbate by finite differences in the DFT code, 2 runs (105 atoms): 608 to 963 s each on 16 vCPUs (AMD EPYC)."]}